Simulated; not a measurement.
{"formula": "La3CuSiS7", "space_group": "P6_3", "property": "point defect", "of": {"defect": "V on Cu's site"}, "method": {"name": "HSE06 supercell at one k-point, with the atoms held where r²SCAN left them after a search in PBEsol, and corrected for its size", "program": "VASP 6.6.1, with our DFT code for the band gap and the permittivities, and pydefect 0.10.1 for the correction", "known_error": "Twelve levels of V to Ni in five semiconductors, none an oxide or halide, lay 0.2 eV too near the valence band on average and up to 0.75."}, "notes": ["Charges from +4 to −2 were calculated, in a supercell of 48 atoms whose images lie 10.4 Å apart. There, at one mean-value k-point, away from Γ, VASP relaxed 38 defect structures with PBEsol, and then, with r²SCAN, the best at each charge that the defect held. A relaxation stops, often at its first step in the second functional, once it is predicted to gain under 4 meV more in the first or 8 meV in the second, and that gain is counted. One that runs out of steps may have up to 50 meV left. The size correction (after Kumagai and Oba) uses a static permittivity of 14.1 to 15.8 by axis.", "VASP then ran HSE06 on five of the defect's structures and on the perfect cell, with the atoms held. Those are the states that were stable in r²SCAN or might become so, with any other spin that lay lowest in PBEsol but that neither of the two could hold, and the hybrid hasn't tested any other charge. The valence-band top is the perfect cell's highest level, moved by r²SCAN's step from its k-point to the true top, and the gap of 2.7 eV is HSE06's by our DFT code.", "Where V has a partly filled d or f shell, its levels are less sure, since its structures and spins come from semilocal functionals, and a hybrid too can misplace such a shell. Much of the conduction-band bottom lies on La, whose 4f levels r²SCAN misplaces, so the defect's levels are less sure than usual.", "Only the nearest neighbours are listed, so longer bonds may be left out.", "The remaining notes are on the crystal's structure and ground state.", "r²SCAN puts Cu's and Ag's filled d levels too high, so such a compound's gap is typically 0.6 to 1.1 eV too narrow, and can close."], "caution": "Some of these results are doubtful; see the notes after them.", "values": {"host_band_gap_eV": 2.67, "stable_charges": [2, 1, 0], "further_charges_may_be_stable": true, "transition_levels": [{"charges": "+2/+1", "above_valence_band_eV": 0.9, "below_conduction_band_eV": 1.77}, {"charges": "+1/0", "above_valence_band_eV": null, "below_conduction_band_eV": null}]}, "structure": {"cell": {"a": 10.358, "c": 5.851}, "sites": [["La", "6c", 0.1233, 0.3568, 0], ["Cu", "2a", 0, 0, 0.0223], ["Si", "2b", "1/3", "2/3", 0.4138], ["S", "2b", "1/3", "2/3", 0.7732], ["S", "6c", 0.0843, 0.2466, 0.5135], ["S", "6c", 0.1161, 0.5899, 0.2752]], "relaxed_in": "r²SCAN", "starting_structure": "a calculated one from the Materials Project"}, "ground_state": {"method": "r²SCAN", "program": "our DFT code", "energy_above_hull_meV_per_atom": 0, "magnetic_order": "none"}, "notes_on_the_results": {"notes": ["As the Fermi level rises through the gap, the defect's charge goes from +2 to +1, then 0. (+2/+1) lies 0.90 eV above the valence-band top and 1.77 eV below the conduction-band bottom. (+1/0) isn't settled: at a charge of 0, a further electron may well be held like the one before it, but this method can't show by how much. It isn't known whether the defect can turn negative.", "Counting from the valence-band top, the study from r²SCAN's energies, in the same gap, has (+3/+2) at 0.17 eV; (+2/+1) at 1.07 eV; (+1/0) not settled.", "At a charge of +2, with two unpaired electrons and 95% of the atoms' spin on one V, it has 6 S at 2.42 to 2.71 Å and 1 Cu at 2.50 Å, where Cu had 3 S at 2.25 Å, and lies 1.2 Å off the site, and one Cu atom has moved 0.8 Å away from the defect's site. At a charge of +1, with three unpaired electrons and 94% of the atoms' spin on one V, it has 6 S at 2.50 to 2.74 Å and 1 Cu at 2.53 Å, where Cu had 3 S at 2.25 Å, and lies 1.2 Å off the site, and one Cu atom has moved 0.8 Å away from the defect's site.", "In HSE06 some of the charge is in a band at a charge of 0, so that state is left out.", "These further numbers aren't settled. A state at a charge of 0 isn't counted, since some of the charge is in a band. If it is counted, then by HSE06's own states, at +4, +3, +2, +1 and 0, (+1/0) lies 0.15 eV inside the conduction band. The energy of so spread an electron depends on the cell. At its one k-point, the perfect crystal's lowest empty level lies 0.34 eV above the conduction-band bottom, and the electron gains up to 0.12 eV by exchange with itself.", "HSE06 often makes so wide a gap too narrow, by a few tenths of an eV or, in the widest, by over 2 eV, so levels may lie further from one edge or both than is given, and one just inside the true gap may be missed."]}, "run_times": {"this_property": ["Our DFT code, r²SCAN single point (24 atoms, 36 k-points): 25 s on 4 vCPUs (AMD EPYC).", "Our DFT code, HSE06 single point with band energies (24 atoms, 36 k-points, bands at 2 k-points): 3.6 min on 32 vCPUs (AMD EPYC).", "Our DFT code, r²SCAN single point with band energies (24 atoms, 45 k-points, bands at 4 k-points): 33 s on 4 vCPUs (AMD EPYC).", "Our DFT code, r²SCAN DFPT Γ-point phonons, permittivity and Born charges with their ground state (24 atoms, 45 k-points, further k-points of its own for the field's response): 2.7 min on 16 vCPUs (AMD EPYC).", "pydefect, finite-size charge corrections, 42 runs: 1 to 4 s each on 4 vCPUs, summing to 1.9 min.", "Its runs, timed or not, include those on the perfect crystal, and the semilocal search for the defect's structures."]}}